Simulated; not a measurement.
{"formula": "CuPtS4", "space_group": "C2/c", "property": "relaxed structure and formation energy", "method": {"name": "r²SCAN+rVV10", "program": "dft", "known_error": "On layered crystals in our tests, it missed measured formation enthalpies by 0.08 eV per atom and volumes by 1.9% on average. Its competing phases and elements may have used any of our builds. Put on one zero, their energies agreed within 0.13 meV per atom in nine of ten, but about one magnetic run in fifty ended in another state."}, "notes": ["The values with spin–orbit coupling rest on a further run, with no atom moved and the spins started along c. All the others leave it out.", "The hull is built from a list of measured and predicted phases of these elements, in the same method. Most of those were relaxed by a learned potential and then loosely by DFT, which in a few left the potential's cell as it was.", "In our tests the cohesive energies of 22 transition metals missed by 0.4 eV per atom on average, and a compound carries its elements' errors in proportion.", "A label such as S1 counts that element's sites, in the structure's order.", "The formation energy is relative to fcc Cu, fcc Pt and orthorhombic S₈.", "Our list of phases has no other structure of this formula, so none was compared."], "caution": "Some of these results are doubtful; see the notes after them.", "values": {"formation_energy_eV_per_atom": -0.183, "energy_above_hull_meV_per_atom": 146, "cohesive_energy_eV_per_atom": 3.94, "band_gap_eV": 0.0, "states_at_fermi_level_per_eV_per_atom": 0.2, "unenhanced_sommerfeld_coefficient_mJ_per_K2_per_mol_of_atoms": 0.47, "density_g_per_cm3": 4.93, "volume_Å3_per_atom": 21.7, "magnetic_order": "antiferromagnetic", "kind_of_order_is_decided_in_this_method": true, "net_moment_μB_per_formula_unit": 0.0, "formation_energy_with_spin_orbit_eV_per_atom": -0.174, "band_gap_with_spin_orbit_eV": 0.0, "states_at_fermi_level_with_spin_orbit_per_eV_per_atom": 0.22, "dimensions_of_bonding": 2, "is_polar": false, "nearest_neighbours_Å": {"S–S": 2.09, "Cu–S": 2.25, "Pt–S": 2.28}, "neighbours": {"Cu": "4 S (2 at 2.25 and 2 at 2.27 Å) [CuS₄, with angles of 93, 99, 140 and 144°]", "Pt": "4 S (2 at 2.28 and 2 at 2.30 Å) [PtS₄ square, angles 84 to 96°]", "S1": "1 S at 2.09 Å, 1 Cu at 2.25 Å and 1 Pt at 2.28 Å", "S2": "1 S at 2.10 Å, 1 Cu at 2.27 Å and 1 Pt at 2.30 Å"}, "shortest_distances_of_other_pairs_Å": {"Cu–Pt": 3.82}, "lowest_mixture_of_other_formulas": [{"formula": "CuS2", "space_group": "Pnnm", "share_of_atoms": 0.5, "formation_energy_eV_per_atom": -0.214, "structure_is_from": "the Materials Project"}, {"formula": "PtS2", "space_group": "P-3m1", "share_of_atoms": 0.5, "formation_energy_eV_per_atom": -0.444, "structure_is_from": "the Materials Project"}], "energy_above_that_mixture_meV_per_atom": 146}, "structure": {"cell": {"a": 12.09, "b": 8.763, "c": 5.447, "beta": 115.51}, "sites": [["Cu", "4e", 0, 0.2206, 0.25], ["Pt", "4c", 0.25, 0.25, 0], ["S", "8f", 0.0695, 0.1413, 0.9482], ["S", "8f", 0.1863, 0.309, 0.5474]], "relaxed_in": "r²SCAN+rVV10", "before_relaxation": {"source": "a calculated one from the Alexandria database", "space_group": "C2/c", "cell": {"a": 11.939, "b": 10.026, "c": 5.481, "beta": 115.22}, "sites": [["Cu", "4e", 0, 0.2005, 0.25], ["Pt", "4c", 0.25, 0.25, 0], ["S", "8f", 0.0723, 0.134, 0.9452], ["S", "8f", 0.1817, 0.2925, 0.5457]]}}, "notes_on_the_results": {"notes": ["DFT reaches this structure both by itself and after a learned potential has taken the relaxation's first steps. No distortion of lower symmetry was looked for, except any that an order of spins or orbitals brings, so the crystal may be unstable against one.", "The states at the Fermi level are averaged over about 0.1 eV. Its bands overlap so little that this average may be what gives it most of them, so they and the Sommerfeld coefficient are only rough.", "Through its 4 S, Cu shares corners with 4 Pt. Through its 4 S, Pt shares corners with 4 Cu.", "The strongest bonds, judged by their lengths, form layers, and the shortest contact between those is S–S at 3.18 Å.", "Only some starts reach its moments, and DFT often gives such a metal moments that the real one lacks, so this one's may not be real.", "Any gap is under 0.05 eV, as the valence and conduction bands touch or nearly do.", "With spin–orbit coupling it has no gap, as the valence and conduction bands overlap by at least 0.06 eV. Without it there is none, as they touch.", "Its bands, in r²SCAN+rVV10, touch or overlap only slightly, and that functional can close a real gap."]}, "run_times": {"relaxation_and_ground_state": ["The learned potential PET-MAD, first guess at the structure, which DFT may not use (12 atoms): 13 s on 4 vCPUs (AMD EPYC).", "r²SCAN+rVV10 single point, 2 runs (12 atoms, spin-polarised): 14 s (36 k-points) and 15 s (32 k-points) on 4 vCPUs (AMD EPYC).", "r²SCAN+rVV10 single point, 20 runs (light settings): from 8 s (12 atoms, 147 k-points, spin-polarised) to 65 s (24 atoms, 72 k-points, spin-polarised) on 16 vCPUs (AMD EPYC), summing to 6.7 min.", "r²SCAN+rVV10 relaxation, 10 runs (12 atoms): from 12 s (72 k-points, spin-polarised, 2 steps) to 53 s (147 k-points, spin-polarised, 9 steps) on 16 vCPUs (AMD EPYC), summing to 4.5 min.", "r²SCAN+rVV10 single point with band energies, 3 runs (12 atoms, 320 k-points, spin-polarised): from 30 s (bands at 44 k-points) to 54 s (bands at 223 k-points) on 16 vCPUs (AMD EPYC), summing to 1.9 min.", "r²SCAN+rVV10 single point with density of states (12 atoms, 90 k-points, 720-point k-mesh for the density of states, spin-polarised): 71 s on 16 vCPUs (AMD EPYC).", "r²SCAN+rVV10+SOC single point with density of states (12 atoms, 90 k-points, 720-point k-mesh for the density of states): 2.2 min on 16 vCPUs (AMD EPYC).", "r²SCAN+rVV10+SOC single point with band energies (12 atoms, 90 k-points, bands at 13 k-points): 36 s on 16 vCPUs (AMD EPYC).", "Together these used 4.6 vCPU-hours."]}}